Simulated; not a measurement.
{"conductor": "CuAl2 (θ phase)", "space_group": "I4/mcm (140)", "shape": "a free-standing (110) film with both faces ending in Al that, as cut, lies 1.35 Å above the next layer, of Al", "atoms_in_the_bare_cut's_repeat": "Al38Cu18", "nominal_thickness_nm_at_r²SCAN's_lattice": 3.96, "series": ["The (110) films of CuAl2 (θ phase) with both faces ending in Al that, as cut, lies 1.35 Å above the next layer, of Al"], "about": "The ballistic conductance counts the channels that are open along the current, with the atoms at rest. It's the most that this perfect periodic structure could pass, with ideal contacts, and isn't a resistivity: a real line conducts far less once it's longer than a mean free path, and roughness can scatter its surface's states most.", "method": "Plane-wave PAW DFT in VASP, in r²SCAN, PBEsol and RPBE, at 450 eV, with the datasets Al and Cu, about 15 Å of vacuum and no dipole correction. The structure is r²SCAN's, and in PBEsol and RPBE it's scaled evenly to that method's own bulk volume, without being relaxed again. The self-consistent run, which gives the work function, has a Gaussian smearing of 0.06 eV, and k-points that span 60 Å or more. In its fixed potential we took the bands and their slopes at 120 k-points in r²SCAN. Our own script then continued each level linearly across its cell of that mesh, found the chemical potential at 300 K, and averaged the number of open channels over the electrons' energies. The bulk's values are calculated likewise, along the same direction. The nominal thickness is that of a layer that holds the conductor's atoms at the bulk's mean volume for an atom. The excess energy is at 0 K, over as much of the bulk crystal as its atoms make, with the rest as Al metal. That is a lower bound, as the conductor may form a richer compound before it can stand beside that element. 1 fΩ m² is 10⁻¹⁵ Ω m², and one quantum is 77.5 µS.", "structure_found_by": "It's a flat cut through the crystal. It keeps r²SCAN's bulk lattice along its plane, in the shortest repeat. PBEsol relaxed all its atoms, both as cut and from a shaken start with no symmetry. The shaken one ended no lower, to within 14 meV, so r²SCAN then relaxed the other. Longer repeats and other packings weren't searched, so it needn't be the lowest form, and a real film might reconstruct or break up. r²SCAN's relaxation has 0.1 eV of smearing, and k-points that span 40 Å or more. With those it also tried a start with parallel moments and one with mixed signs. No moment of 0.1 μB stayed that lowers the cell by 3 meV, so the final runs start with no spin.", "tests": "Our sums gave free electrons' exact conductance within 1% in one, two and three dimensions, but they can miscount at a node or a small gap, usually upwards, unless the mesh there is very fine. Several metals' bulk conductances are within about 1% of those that a second code, our DFT code, gave by another method, and CoSi's and CuAl2's within 3%. A finer mesh moved most tested bulks' by at most about 1%. In seven films, of Cu, Ru, Mo, NiAl, MoP, CoSi and NbAs, a cutoff of 600 eV, 5 Å more vacuum, denser k-points or a finer mesh for the bands moved r²SCAN's conductance by at most 1.1%, its excess energy by 0.4% and its work function by 0.03 eV (0.7%). ", "lab_check": "The conductance hasn't been checked against measurements. The work functions missed our check, on 24 clean faces of ten elements, in films of 1.5 nm or more, against Derry, Kern and Worth's recommended values (as arXiv:1902.07811 quotes them). On average r²SCAN's were 0.28 eV (5.9%) off, PBEsol's 0.20 eV (4.2%) and RPBE's 0.41 eV (8.7%), mostly too low, where our mark was 5%. Their changes between faces were 38 to 43% off, against a mark of 35%, though about 89% had the right sign.", "results": {"r²SCAN": {"ballistic_conductance_along": {"[001]": {"in_quanta_of_2e2_over_h_per_nm_of_width": 42.2, "per_area_of_the_cross_section_per_fOhm_m2": 0.827, "the_bulk's_per_fOhm_m2": 1.11, "over_the_bulk's": 0.742, "quanta_with_the_chemical_potential_shifted_by_eV": {"-0.2": 39.8, "-0.1": 41.8, "+0.1": 43.3, "+0.2": 44.2}, "conductivity_over_the_bulk's_if_all_states_had_one_lifetime": 0.628}, "[1-1-1]": {"in_quanta_of_2e2_over_h_per_nm_of_width": 39.1, "per_area_of_the_cross_section_per_fOhm_m2": 0.766, "the_bulk's_per_fOhm_m2": 0.955, "over_the_bulk's": 0.802, "quanta_with_the_chemical_potential_shifted_by_eV": {"-0.2": 37.0, "-0.1": 38.2, "+0.1": 39.3, "+0.2": 38.9}, "conductivity_over_the_bulk's_if_all_states_had_one_lifetime": 0.643}}, "density_of_states_at_the_chemical_potential_per_eV_and_atom_of_the_conductor": 0.322, "the_bulk's_density_of_states": 0.309, "work_function_eV": 4.5, "excess_energy_eV_per_atom": 0.051, "excess_energy_per_nominal_surface_J_m2": 1.12}, "PBEsol": {"lengths_scaled_by": 1.0025, "ballistic_conductance_along": {"[001]": {"in_quanta_of_2e2_over_h_per_nm_of_width": 44.2, "per_area_of_the_cross_section_per_fOhm_m2": 0.864, "the_bulk's_per_fOhm_m2": 1.14, "over_the_bulk's": 0.756, "quanta_with_the_chemical_potential_shifted_by_eV": {"-0.2": 42.1, "-0.1": 43.4, "+0.1": 45.0, "+0.2": 44.7}, "conductivity_over_the_bulk's_if_all_states_had_one_lifetime": 0.637}, "[1-1-1]": {"in_quanta_of_2e2_over_h_per_nm_of_width": 40.9, "per_area_of_the_cross_section_per_fOhm_m2": 0.8, "the_bulk's_per_fOhm_m2": 0.983, "over_the_bulk's": 0.814, "quanta_with_the_chemical_potential_shifted_by_eV": {"-0.2": 39.6, "-0.1": 39.7, "+0.1": 41.4, "+0.2": 39.9}, "conductivity_over_the_bulk's_if_all_states_had_one_lifetime": 0.654}}, "density_of_states_at_the_chemical_potential_per_eV_and_atom_of_the_conductor": 0.352, "the_bulk's_density_of_states": 0.327, "work_function_eV": 4.45, "excess_energy_eV_per_atom": 0.054, "excess_energy_per_nominal_surface_J_m2": 1.18}, "RPBE": {"lengths_scaled_by": 1.0202, "ballistic_conductance_along": {"[001]": {"in_quanta_of_2e2_over_h_per_nm_of_width": 44.6, "per_area_of_the_cross_section_per_fOhm_m2": 0.856, "the_bulk's_per_fOhm_m2": 1.13, "over_the_bulk's": 0.758, "quanta_with_the_chemical_potential_shifted_by_eV": {"-0.2": 42.7, "-0.1": 43.6, "+0.1": 45.2, "+0.2": 44.7}, "conductivity_over_the_bulk's_if_all_states_had_one_lifetime": 0.634}, "[1-1-1]": {"in_quanta_of_2e2_over_h_per_nm_of_width": 41.3, "per_area_of_the_cross_section_per_fOhm_m2": 0.792, "the_bulk's_per_fOhm_m2": 0.971, "over_the_bulk's": 0.816, "quanta_with_the_chemical_potential_shifted_by_eV": {"-0.2": 40.3, "-0.1": 39.9, "+0.1": 41.4, "+0.2": 39.9}, "conductivity_over_the_bulk's_if_all_states_had_one_lifetime": 0.653}}, "density_of_states_at_the_chemical_potential_per_eV_and_atom_of_the_conductor": 0.363, "the_bulk's_density_of_states": 0.335, "work_function_eV": 4.33, "excess_energy_eV_per_atom": 0.045, "excess_energy_per_nominal_surface_J_m2": 0.96}}, "agreement_on_the_conductance_per_area": {"[001]": {"range_across_methods_as_percent_of_their_mean": 4, "it_is": "below the bulk's in every method"}, "[1-1-1]": {"range_across_methods_as_percent_of_their_mean": 4, "it_is": "below the bulk's in every method"}}, "inside_the_film": {"about": "In r²SCAN. The shares of the conductance along [001] weigh each state by its projections on the atoms' spheres, which favour d orbitals.", "layers": 37, "spacings_of_the_top_layers_in_the_bulk_and_here_A": [[1.349, 1.24], [0.77, 0.9], [0.77, 0.703]], "percent_of_the_conductance_by_layer_from_the_top": [["Al2", 2.5], ["Al", 1.1], ["Cu2", 6.1], ["Al", 1.1], ["Al2", 2.3], ["Al", 1.2], ["Cu2", 6.0], ["Al", 1.2], ["Al2", 2.5], ["Al", 1.1], ["Cu2", 6.0], ["Al", 1.2], ["Al2", 2.5], ["Al", 1.2], ["Cu2", 6.1], ["Al", 1.2], ["Al2", 2.5], ["Al", 1.2], ["Cu2", 6.0], ["Al", 1.2], ["Al2", 2.5], ["Al", 1.2], ["Cu2", 6.1], ["Al", 1.2], ["Al2", 2.5], ["Al", 1.2], ["Cu2", 6.0], ["Al", 1.1], ["Al2", 2.5], ["Al", 1.2], ["Cu2", 6.0], ["Al", 1.2], ["Al2", 2.3], ["Al", 1.1], ["Cu2", 6.1], ["Al", 1.1], ["Al2", 2.5]], "surface_states": {"about": "States with over three quarters of their weight within 5 Å of the outermost atoms. We haven't tested which of them are topological.", "percent_of_the_conductance": 0, "percent_of_the_atoms_that_lie_there": 29}}, "structure_in_r²SCAN": {"repeat_A": [[4.7938, 0.0, 0.0], [2.3969, 4.2391, 0.0]], "currents'_directions": {"[001]": [1.0, 0.0, 0.0], "[1-1-1]": [0.492, -0.87, 0.0]}, "atoms_A": [["Al", 2.397, 3.483, 7.531], ["Al", 2.397, 0.756, 7.531], ["Al", 4.794, 2.12, 8.771], ["Cu", 5.992, 4.239, 9.67], ["Cu", 3.595, 4.239, 9.67], ["Al", 2.397, 2.12, 10.374], ["Al", 4.794, 3.464, 11.775], ["Al", 0.0, 0.775, 11.775], ["Al", 2.397, 2.12, 13.105], ["Cu", 3.595, 4.239, 13.886], ["Cu", 5.992, 4.239, 13.886], ["Al", 4.794, 2.12, 14.647], ["Al", 2.397, 3.467, 16.004], ["Al", 2.397, 0.772, 16.004], ["Al", 4.794, 2.12, 17.347], ["Cu", 5.992, 4.239, 18.12], ["Cu", 3.595, 4.239, 18.12], ["Al", 2.397, 2.12, 18.887], ["Al", 4.794, 3.469, 20.239], ["Al", 0.0, 0.771, 20.239], ["Al", 2.397, 2.12, 21.591], ["Cu", 3.595, 4.239, 22.358], ["Cu", 5.992, 4.239, 22.358], ["Al", 4.794, 2.12, 23.134], ["Al", 2.397, 3.469, 24.48], ["Al", 2.397, 0.77, 24.48], ["Al", 4.794, 2.12, 25.829], ["Cu", 5.992, 4.239, 26.6], ["Cu", 3.595, 4.239, 26.6], ["Al", 2.397, 2.12, 27.371], ["Al", 4.794, 3.469, 28.72], ["Al", 0.0, 0.77, 28.72], ["Al", 2.397, 2.12, 30.066], ["Cu", 3.595, 4.239, 30.842], ["Cu", 5.992, 4.239, 30.842], ["Al", 4.794, 2.12, 31.609], ["Al", 2.397, 3.469, 32.961], ["Al", 2.397, 0.771, 32.961], ["Al", 4.794, 2.12, 34.313], ["Cu", 5.992, 4.239, 35.08], ["Cu", 3.595, 4.239, 35.08], ["Al", 2.397, 2.12, 35.853], ["Al", 4.794, 3.467, 37.196], ["Al", 0.0, 0.772, 37.196], ["Al", 2.397, 2.12, 38.553], ["Cu", 3.595, 4.239, 39.314], ["Cu", 5.992, 4.239, 39.314], ["Al", 4.794, 2.12, 40.095], ["Al", 2.397, 3.464, 41.425], ["Al", 2.397, 0.775, 41.425], ["Al", 4.794, 2.12, 42.826], ["Cu", 5.992, 4.239, 43.53], ["Cu", 3.595, 4.239, 43.53], ["Al", 2.397, 2.12, 44.429], ["Al", 4.794, 3.483, 45.669], ["Al", 0.0, 0.756, 45.669]]}, "run_times": ["r²SCAN relaxation of a bulk crystal, in VASP, 4 runs (1 to 6 atoms): 12 to 274 s each on 16 vCPUs (AMD EPYC).", "r²SCAN bands of a bulk crystal, in VASP (6 atoms): 454 s on 32 vCPUs (AMD EPYC).", "PBEsol relaxation of a bulk crystal, in VASP, 4 runs (1 to 6 atoms): 6 to 126 s each on 16 vCPUs (AMD EPYC).", "PBEsol bands of a bulk crystal, in VASP (6 atoms): 163 s on 32 vCPUs (AMD EPYC).", "RPBE relaxation of a bulk crystal, in VASP, 4 runs (1 to 6 atoms): 6 to 134 s each on 16 vCPUs (AMD EPYC).", "RPBE bands of a bulk crystal, in VASP (6 atoms): 176 s on 32 vCPUs (Intel Xeon).", "PBEsol relaxation of a film, in VASP, 2 runs (56 atoms): 1,947 to 3,728 s each on 32 vCPUs (AMD EPYC, Intel Xeon).", "r²SCAN relaxation of a film, in VASP (56 atoms): 3,720 s on 32 vCPUs (Intel Xeon).", "r²SCAN single point of a film, in VASP, 2 runs (56 atoms): 17,877 to 25,897 s each on 32 vCPUs (AMD EPYC, Intel Xeon).", "r²SCAN bands of a film, in VASP (56 atoms): 11,640 s on 32 vCPUs (AMD EPYC).", "r²SCAN single point of a bulk crystal, in VASP, 2 runs (1 to 6 atoms): 20 to 382 s each on 16 vCPUs (AMD EPYC).", "PBEsol bands of a film, in VASP (56 atoms): 9,247 s on 32 vCPUs (AMD EPYC).", "PBEsol single point of a bulk crystal, in VASP, 2 runs (1 to 6 atoms): 5 to 424 s each on 16 vCPUs (AMD EPYC).", "RPBE bands of a film, in VASP (56 atoms): 9,009 s on 32 vCPUs (AMD EPYC).", "RPBE single point of a bulk crystal, in VASP, 2 runs (1 to 6 atoms): 37 to 441 s each on 16 vCPUs (AMD EPYC)."]}